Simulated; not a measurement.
{"material": "amorphous SiO₂/largely crystalline HfO₂ with an oxide layer of Tb", "family": "dipole layers between amorphous silica and largely crystalline hafnia", "design": {"dopant": "Tb", "codopant": null, "share": 50}, "added_cations_1e14_per_cm2": {"Tb": 7.26}, "method": "Learned potentials made this structure. NEP89 quenched the two films, and PET-MAD relaxed them, and then, with every mass set to 25 u, melted the middle of the stack at 5000 K, held it at 3200 K for 4.5 ps, cooled it to 1400 K in 9 ps and then to 100 K, and relaxed it. r²SCAN in our DFT code at 500 eV (PAW, Γ point, dipole correction) then relaxed it for up to 12 steps, towards 0.12 eV/Å. Atoms tagged 0 stayed where the potentials put them, and those tagged 2 moved as one body. The undoped stacks' and crystalline oxides' values were calculated beforehand in our DFT code, with the same PAW files. A threshold shift is the vacuum step of a blank, which is the same stack with a layer of HfO₂, less this stack's. The learned potential is poor for open 4f shells, so it melted Y in place of Tb, and only the DFT relaxation tells the two apart. There Tb is trivalent, with its 4f electrons held in the core, so their levels are left out of the gap.", "check_against_measurements": "This method missed its check: for six elements, differences between mean shifts were 0.32 V off, where 0.25 was allowed and predicting no change gives 0.44. That supports a large change's direction, and not its size. The other quantities are unchecked. No measured shift was compared for Tb.", "limits": "There is no silicon channel, gate metal or fixed charge, and the layer was put at the interface by hand. The potentials have no explicit long-range electrostatics. PET-MAD's energies favour large dipoles more than r²SCAN's do, so it probably exaggerates differences between layers. The slab's free faces can set its gap. The melt's height is fixed by an assumed volume for each oxide, which the added thickness mostly repeats.", "note": "This is one small glass. Its step scatters from glass to glass by 0.6 to 1.2 V, depending on the layer, so only the mean of many is a prediction. A state's shares are as our DFT code divides it among the atoms, and another division would give other shares.", "caution": "Some of these results are doubtful; see the notes after them.", "zero_of_the_shifts": "The blank only adds HfO₂ to HfO₂, which should shift nothing, yet its vacuum step lies 0.26 ± 0.05 V from that of the stack with no layer, for an unknown cause. So the zero of these shifts is unsure by about that much, and those from the blank were mostly more negative than the measured ones.", "threshold_shift_of_all_cells_V": {"mean": -0.387, "standard_error": 0.08, "cells": 128, "mean_from_the_stack_with_no_layer": -0.123}, "r2SCAN": {"vacuum_step_hafnia_less_silica_eV": -1.808, "slab_gap_eV": 3.861, "highest_filled_state_shares": {"O": 0.94, "Si": 0.01, "Hf": 0.02, "Tb": 0.03}, "lowest_empty_state_shares": {"O": 0.4, "Si": 0.0, "Hf": 0.6, "Tb": 0.0}, "threshold_shift_V": 0.456, "largest_force_left_eV_per_angstrom": 0.196, "dopants": {"Tb": {"effective_coordination_number": 4.69, "oxygen_bond_angstrom": 2.224, "share_of_its_oxygens_on_Si": 0.46, "share_of_its_oxygens_on_Hf": 0.57}}, "Si_O_Si_bridges": 41, "oxygens_on_one_Si": 14, "O_O_bonds": 0}, "structure_from_the_learned_potentials": {"cell_angstrom": [10.5, 10.5, 29.0], "elements": "O O O O Si O O Si O Si O Si O O O O O Si Si O O Si Si Si O Si O O O Si O O O Si Si O O O Si O Si O O Si O Si O O Si O O O O O Si O O O O O O Si O Si Si O O O Si O O Si O O Hf O O O O O Hf O Hf Hf O O O Hf Hf O Hf Hf O O Hf Hf O O O O O O O O O Hf O O Hf Hf O O O O O O O Hf O O O Hf Hf Hf O Hf Hf O O O Hf O O O Hf O O O Hf O Hf O Hf O Tb Tb O O O O O O Tb O O O O O Tb Tb Tb Tb O Tb", "tags": "11101010110011101010101001111111010100000111000000000001100111001111000111221212221211212222211111112212122121221211212111211122221221122111212211111111111111111111", "positions_angstrom": [[3.717, 8.645, 12.144], [8.041, 8.209, 9.735], [10.222, 4.215, 10.515], [5.884, 2.443, 5.437], [2.201, 5.309, 16.403], [0.564, 1.267, 5.352], [10.199, 0.194, 13.812], [8.22, 1.629, 8.237], [8.845, 5.862, 8.996], [4.413, 7.212, 11.945], [4.979, 0.571, 7.203], [3.121, 4.092, 7.62], [3.378, 5.914, 11.726], [2.261, 5.858, 18.1], [1.857, 0.196, 12.274], [8.508, 2.124, 5.198], [8.985, 9.454, 11.823], [9.2, 8.319, 5.814], [1.279, 7.959, 8.932], [8.0, 7.351, 5.208], [5.703, 0.767, 9.844], [5.835, 0.018, 8.456], [9.383, 8.403, 10.705], [1.862, 1.843, 8.714], [3.276, 1.653, 5.568], [4.26, 7.914, 8.937], [8.542, 2.168, 9.759], [3.299, 4.988, 9.003], [9.704, 6.836, 11.252], [2.392, 9.294, 12.961], [0.898, 6.394, 9.295], [0.162, 8.822, 9.76], [7.012, 6.582, 7.485], [10.076, 5.748, 10.027], [3.934, 6.487, 6.107], [2.788, 8.324, 9.467], [9.583, 1.3, 7.434], [5.411, 6.386, 5.413], [4.66, 1.943, 6.387], [0.157, 7.94, 5.165], [6.974, 6.236, 5.884], [2.454, 5.192, 14.718], [3.028, 1.922, 9.77], [9.972, 2.565, 10.466], [1.915, 0.639, 7.623], [9.534, 1.0, 5.83], [1.792, 3.168, 7.752], [2.84, 7.321, 5.248], [8.152, 7.243, 8.446], [7.395, 0.229, 8.049], [2.162, 9.77, 5.362], [4.149, 7.168, 7.549], [7.429, 4.682, 5.566], [3.195, 5.057, 6.332], [1.643, 8.293, 5.745], [5.081, 4.091, 10.768], [5.728, 6.964, 12.766], [9.048, 9.944, 5.563], [7.467, 2.858, 7.479], [1.267, 8.163, 12.886], [4.826, 6.888, 10.166], [8.769, 10.01, 13.395], [4.41, 3.12, 7.476], [1.981, 0.748, 5.977], [4.108, 5.241, 10.375], [0.5, 1.798, 9.535], [5.412, 8.979, 8.717], [3.545, 4.105, 16.754], [7.337, 3.072, 5.871], [9.196, 7.953, 7.417], [1.437, 8.235, 7.342], [0.714, 1.179, 12.996], [5.338, 8.821, 17.964], [0.533, 8.597, 20.103], [2.253, 0.559, 23.407], [0.501, 6.958, 23.831], [9.466, 8.616, 18.074], [2.257, 9.806, 21.823], [4.256, 1.487, 16.282], [5.754, 9.813, 21.819], [9.252, 0.561, 23.405], [5.754, 7.286, 22.02], [9.371, 9.843, 19.666], [5.753, 0.563, 23.404], [7.587, 6.014, 19.872], [8.99, 0.952, 18.535], [5.753, 2.036, 22.014], [7.596, 2.401, 18.178], [7.505, 8.4, 22.303], [7.504, 4.518, 23.776], [5.753, 5.813, 23.408], [0.505, 3.146, 22.305], [4.005, 4.517, 23.78], [9.396, 3.465, 18.238], [5.353, 5.218, 16.364], [0.446, 2.043, 18.596], [5.684, 6.228, 18.257], [5.554, 4.033, 14.833], [7.103, 6.298, 16.036], [0.457, 3.42, 20.228], [0.504, 4.516, 23.776], [9.254, 7.281, 22.01], [0.526, 0.681, 20.089], [7.507, 6.96, 23.83], [7.446, 9.068, 19.94], [7.504, 3.15, 22.302], [2.254, 7.279, 22.017], [1.478, 0.522, 17.713], [4.003, 8.398, 22.307], [9.278, 4.877, 19.723], [7.504, 9.768, 23.778], [0.502, 9.765, 23.774], [7.487, 3.417, 20.088], [2.254, 2.029, 22.015], [6.083, 1.165, 18.636], [3.926, 8.694, 20.172], [4.002, 6.959, 23.835], [5.811, 4.871, 19.782], [9.255, 2.032, 22.015], [1.03, 6.718, 16.222], [4.197, 3.398, 20.113], [2.265, 4.618, 19.756], [4.003, 3.149, 22.305], [3.925, 7.26, 18.441], [2.289, 8.559, 18.081], [2.122, 9.967, 19.631], [2.253, 5.809, 23.408], [5.753, 4.564, 21.821], [4.003, 1.709, 23.831], [4.005, 9.767, 23.78], [4.184, 2.402, 18.125], [7.503, 1.71, 23.828], [9.251, 9.809, 21.82], [3.75, 0.577, 19.134], [5.528, 9.965, 19.577], [9.255, 4.558, 21.819], [0.504, 1.707, 23.834], [0.52, 5.936, 19.826], [0.5, 7.228, 18.184], [3.939, 5.912, 19.995], [9.253, 5.812, 23.402], [9.318, 6.022, 17.875], [0.505, 8.395, 22.302], [2.256, 4.558, 21.824], [7.532, 7.415, 18.024], [3.288, 3.085, 14.629], [9.361, 5.579, 14.242], [10.227, 2.005, 11.955], [5.847, 3.737, 17.963], [2.851, 9.588, 14.488], [8.479, 8.662, 14.248], [0.942, 4.167, 16.539], [9.369, 4.533, 16.155], [2.272, 2.925, 18.614], [1.47, 2.202, 13.955], [3.881, 6.617, 16.443], [7.807, 2.754, 16.237], [4.646, 1.98, 13.295], [4.626, 1.998, 11.102], [6.328, 1.928, 14.639], [7.571, 6.808, 13.96], [0.828, 6.469, 13.992], [7.589, 0.595, 13.556], [3.051, 10.102, 16.454]]}, "structure_after_r2SCAN": {"cell_angstrom": [10.5, 10.5, 29.0], "elements": "O O O O Si O O Si O Si O Si O O O O O Si Si O O Si Si Si O Si O O O Si O O O Si Si O O O Si O Si O O Si O Si O O Si O O O O O Si O O O O O O Si O Si Si O O O Si O O Si O O Hf O O O O O Hf O Hf Hf O O O Hf Hf O Hf Hf O O Hf Hf O O O O O O O O O Hf O O Hf Hf O O O O O O O Hf O O O Hf Hf Hf O Hf Hf O O O Hf O O O Hf O O O Hf O Hf O Hf O Tb Tb O O O O O O Tb O O O O O Tb Tb Tb Tb O Tb", "tags": "11101010110011101010101001111111010100000111000000000001100111001111000111221212221211212222211111112212122121221211212111211122221221122111212211111111111111111111", "positions_angstrom": [[3.714, 8.659, 12.039], [8.048, 8.169, 9.761], [10.241, 4.174, 10.503], [5.884, 2.443, 5.437], [2.117, 4.896, 16.184], [0.564, 1.267, 5.352], [10.172, 0.11, 13.835], [8.22, 1.629, 8.237], [8.852, 5.846, 8.969], [4.41, 7.228, 11.893], [4.979, 0.571, 7.203], [3.121, 4.092, 7.62], [3.331, 5.945, 11.679], [2.38, 5.709, 17.714], [1.694, 0.07, 12.135], [8.508, 2.124, 5.198], [9.016, 9.299, 11.884], [9.2, 8.319, 5.814], [1.284, 7.933, 8.92], [8.0, 7.351, 5.208], [5.745, 0.747, 9.849], [5.835, 0.018, 8.456], [9.405, 8.331, 10.705], [1.862, 1.843, 8.714], [3.276, 1.653, 5.568], [4.252, 7.929, 8.922], [8.524, 2.179, 9.746], [3.291, 4.985, 9.002], [9.736, 6.758, 11.232], [2.375, 9.26, 12.861], [0.912, 6.358, 9.265], [0.166, 8.775, 9.763], [7.012, 6.582, 7.485], [10.09, 5.695, 9.978], [3.934, 6.487, 6.107], [2.782, 8.313, 9.462], [9.583, 1.3, 7.434], [5.411, 6.386, 5.413], [4.66, 1.943, 6.387], [0.157, 7.94, 5.165], [6.974, 6.236, 5.884], [2.484, 4.844, 14.552], [3.033, 1.948, 9.759], [9.953, 2.528, 10.455], [1.915, 0.639, 7.623], [9.534, 1.0, 5.83], [1.792, 3.168, 7.752], [2.84, 7.321, 5.248], [8.152, 7.243, 8.446], [7.395, 0.229, 8.049], [2.162, 9.77, 5.362], [4.149, 7.168, 7.549], [7.429, 4.682, 5.566], [3.195, 5.057, 6.332], [1.643, 8.293, 5.745], [5.144, 4.189, 10.749], [5.718, 6.944, 12.71], [9.048, 9.944, 5.563], [7.467, 2.858, 7.479], [1.332, 8.053, 12.914], [4.829, 6.9, 10.141], [8.811, 9.785, 13.47], [4.41, 3.12, 7.476], [1.981, 0.748, 5.977], [4.117, 5.284, 10.344], [0.508, 1.775, 9.549], [5.41, 8.983, 8.71], [3.642, 3.953, 16.557], [7.337, 3.072, 5.871], [9.196, 7.953, 7.417], [1.437, 8.235, 7.342], [0.624, 1.07, 12.916], [5.302, 8.844, 17.571], [0.65, 8.522, 19.806], [2.376, 0.496, 23.086], [0.623, 6.895, 23.51], [9.639, 8.516, 17.753], [2.379, 9.743, 21.502], [4.512, 1.354, 16.085], [5.876, 9.75, 21.498], [9.375, 0.497, 23.084], [5.876, 7.223, 21.699], [9.503, 9.769, 19.321], [5.876, 0.5, 23.082], [7.724, 5.944, 19.561], [9.127, 0.847, 18.154], [5.876, 1.973, 21.692], [7.726, 2.296, 17.915], [7.627, 8.337, 21.982], [7.626, 4.454, 23.455], [5.875, 5.749, 23.087], [0.627, 3.082, 21.984], [4.127, 4.454, 23.458], [9.46, 3.38, 17.96], [5.436, 5.086, 16.05], [0.621, 2.014, 18.155], [5.829, 6.175, 17.951], [5.562, 3.885, 14.541], [7.317, 5.985, 15.737], [0.556, 3.343, 19.887], [0.626, 4.452, 23.455], [9.376, 7.218, 21.689], [0.65, 0.605, 19.68], [7.629, 6.897, 23.509], [7.566, 8.973, 19.582], [7.627, 3.087, 21.981], [2.376, 7.215, 21.696], [1.777, 0.454, 17.398], [4.125, 8.335, 21.986], [9.403, 4.783, 19.424], [7.626, 9.705, 23.457], [0.624, 9.702, 23.452], [7.608, 3.342, 19.798], [2.376, 1.966, 21.694], [6.218, 1.068, 18.406], [4.057, 8.565, 19.846], [4.124, 6.895, 23.514], [5.952, 4.818, 19.468], [9.377, 1.968, 21.694], [0.943, 6.236, 15.892], [4.369, 3.329, 19.833], [2.395, 4.539, 19.455], [4.125, 3.086, 21.984], [4.045, 7.148, 18.06], [2.356, 8.405, 17.76], [2.221, 9.885, 19.302], [2.375, 5.746, 23.087], [5.875, 4.501, 21.5], [4.125, 1.646, 23.51], [4.127, 9.704, 23.459], [4.35, 2.284, 17.95], [7.625, 1.647, 23.507], [9.373, 9.746, 21.499], [3.904, 0.503, 18.992], [5.637, 9.844, 19.278], [9.377, 4.495, 21.498], [0.626, 1.644, 23.513], [0.671, 5.862, 19.491], [0.618, 7.091, 17.844], [4.048, 5.813, 19.633], [9.376, 5.748, 23.081], [9.425, 5.909, 17.591], [0.627, 8.332, 21.981], [2.378, 4.494, 21.503], [7.701, 7.298, 17.652], [3.328, 2.756, 14.507], [9.461, 5.309, 13.856], [10.089, 1.903, 11.926], [5.975, 3.652, 17.689], [2.913, 9.697, 14.312], [8.626, 8.402, 14.288], [0.999, 3.677, 16.464], [9.402, 4.426, 15.854], [2.451, 2.777, 18.468], [1.421, 2.143, 13.771], [4.188, 6.651, 16.079], [7.884, 2.682, 15.971], [4.67, 1.746, 13.148], [4.695, 2.068, 11.022], [6.346, 1.738, 14.541], [7.706, 6.613, 13.663], [0.967, 6.102, 13.567], [7.542, 0.24, 13.624], [3.43, 9.885, 16.277]]}, "notes_on_the_results": {"known_limit": "Where our DFT code holds a lanthanide's 4f shell in the core, it uses pslibrary's PAW files with an added f projector. That projector was set by agreement with VASP, so a repeat in VASP isn't wholly independent. "}, "run_times": ["melt and quench of 2 cells with the learned potential PET-MAD, 64 runs (164 atoms): 2,140 to 5,360 s each on 4 vCPUs (AMD EPYC, Intel Xeon).", "r²SCAN relaxation in our DFT code, 128 runs (164 atoms): 125 to 1,209 s each on 16 vCPUs (AMD EPYC, Intel Xeon).", "HSE06 single point in our DFT code, 4 runs (164 atoms): 485 to 1,834 s each on 16 vCPUs (AMD EPYC, Intel Xeon)."]}